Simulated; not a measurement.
{"formula": "RbMgScSe3", "space_group": "P2_1/m", "property": "orbital make-up of the electronic states", "method": {"name": "r²SCAN+rVV10, with Löwdin's projections of the states", "program": "our DFT code", "known_error": "In our tests on 61 crystals, our DFT code and VASP agreed within 0.05 eV on a centre and 1 point on a share nine times in ten, but another choice of orbitals often changes a share by 10 to 60% of itself, and typically moves a centre by 0.1 eV, or by 0.3 for an early metal's d and 0.7 for a metal's p."}, "notes": ["Our DFT code projects the states on free atoms' orbitals, made orthogonal by Löwdin's method, and our own script averages over energy, so counts and shares are approximate.", "A shell's centre is the mean energy of the middle 80% of its filled states, over all its element's atoms, and its marks are the means around their 10% and 90% points. Its count includes its share of the bonds, so a formally empty shell has one too.", "Energies are from the valence-band top, and states are counted down to −17 eV. A shell may have gaps between its marks, so its centre is a mean and needn't be a level. Weight in a distant band can pull a mark far out, and the centre too.", "The shares of the highest filled and the lowest empty state are means over any states that are degenerate with them. Those within 0.3 eV can differ, since a flatter band nearby can outweigh that state.", "The rest of the states lies in shells that aren't named, such as most elements' outer s, or in no orbital, as between the atoms. Most metals' empty p shells aren't projected on, so their neighbours' counts and shares take in part of that weight.", "The d shell of Sc is wide enough to take in part of the neighbours' states, so its weight in the filled states can be too high.", "These states are calculated without spin–orbit coupling, which would split Rb 4p and Se 4p.", "The remaining notes are on the crystal's structure and ground state.", "The gap in r²SCAN+rVV10 is typically 20 to 30% too narrow, by our tests."], "structure": {"cell": {"a": 8.92, "b": 4.077, "c": 9.958, "beta": 110.03}, "sites": [["Rb", "2e", 0.2228, 0.25, 0.2454], ["Mg", "2e", 0.0877, 0.25, 0.6162], ["Sc", "2e", 0.6673, 0.25, 0.1246], ["Se", "2e", 0.1239, 0.25, 0.8752], ["Se", "2e", 0.5232, 0.25, 0.8475], ["Se", "2e", 0.7856, 0.25, 0.4515]], "relaxed_in": "r²SCAN+rVV10", "starting_structure": "a calculated one from the Alexandria database"}, "values": {"filled_shells": {"Rb 4p": {"electrons_per_atom": 6.0, "centre_eV": -10.51, "lower_mark_eV": -10.8, "upper_mark_eV": -10.4}, "Sc 3d": {"electrons_per_atom": 1.6, "centre_eV": null, "lower_mark_eV": null, "upper_mark_eV": -0.9}, "Se 4p": {"electrons_per_atom": 5.1, "centre_eV": -1.8, "lower_mark_eV": -3.3, "upper_mark_eV": -0.7}}, "shares_within_0.3_eV_of_the_valence_band_top_percent": {"Se 4p": 94, "Sc 3d": 3, "the rest": 3}, "shares_within_0.3_eV_of_the_conduction_band_bottom_percent": {"Sc 3d": 83, "Se 4p": 8, "the rest": 9}, "shares_of_the_highest_filled_state_percent": {"Se 4p": 96, "Sc 3d": 2, "the rest": 2}, "shares_of_the_lowest_empty_state_percent": {"Sc 3d": 80, "Se 4p": 5, "the rest": 16}}, "ground_state": {"method": "r²SCAN+rVV10", "program": "our DFT code", "energy_above_hull_meV_per_atom": 47, "magnetic_order": "none"}, "notes_on_the_results": {"notes": ["Part of Sc 3d lies far down, among the s bands, which pull its lower mark down to −7.6 eV, and can pull its centre too, which comes out at −1.92 eV, so neither is given as a value.", "The highest energy at which Rb 4p holds most of the states is −10.35 eV, and the next band begins 6.45 eV above that."]}, "run_times": {"this_property": ["Our DFT code, r²SCAN+rVV10 single point with density of states (12 atoms, 54 k-points, 588-point k-mesh for the density of states): 22 s on 16 vCPUs (AMD EPYC)."]}}